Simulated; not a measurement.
{"material": "amorphous Ge₃₆Sb₃₂Te₃₂", "family": "selector and phase-change alloys", "design": {"base": "Ge", "second": "Sb", "second_percent": 32, "third": "Te", "third_percent": 32, "fourth": null, "fourth_percent": 0}, "nominal_atomic_percent": {"Ge": 36.0, "Sb": 32.0, "Te": 32.0}, "method": "One cell of this glass, which learned potentials quenched from the melt and DFT then relaxed. One cell's values scatter about the glass's. The melts were cooled under a load, which was chosen to bring six trial glasses near their measured densities. So fast a quench leaves more disorder than a real glass has, and the composition may really crystallise or unmix. VASP then calculated the cells in r²SCAN+rVV10 at one k-point, without spin. A cell counts as relaxed if no force is over 0.15 eV/Å. A learned potential proposes how the ions follow a strain or a field, and directions in which it slides are pinned. That can leave one cell's modulus a fifth too high. The moduli are Voigt's averages, an upper bound. Neighbours are counted within 0.4 Å of the sum of their covalent radii but not across four-membered rings, and their means are over the atoms. The mean bond length averages each kind of bond's median. The formation energy is from the elements' crystals and molecules, whose runs had their own cutoff and k-meshes, with no correction. The electrons' responses are plain r²SCAN's. The spectrum is of independent electrons on a finer mesh, with the empty bands raised by HSE06's shift. Tauc's line is fitted where α is 100,000 to 400,000 per cm. The index is at 1550 nm, from that spectrum alone. The index leaves out the defects' absorption, below the Tauc gap or under 0.25 eV in r²SCAN. A nearly gapless cell's index can be a fifth from the others'.", "check_against_measurements": {"summary": "Against measurements on chalcogenide films and glasses, this method's mean error, and its root-mean-square error in a change, were: density 3% low and 4% (32 cases, and 1 with no value); Young's modulus 14% low and 20% (32 cases); index 7% high and 11% (18 cases); dielectric constant κ 4% high and 24% (8 cases, and 2 with no value); Tauc gap 22% low and 29% (27 cases). Over amorphous materials of all sorts, they were 1% high and 2% for 50 bond lengths, and 1% high and 13% for 53 coordination numbers. Between like materials the Tauc gap did no better than predicting no change. There were too few cases to judge dielectric constant κ. No formation energy or thermal conductivity was compared.", "properties": {"density": {"bar": "met", "least_change_taken_as_resolved": "10%"}, "Young's modulus": {"bar": "missed, with an error in a change of 20%, against a bar of 13% and 44% for predicting no change", "least_change_taken_as_resolved": "22%"}, "refractive index": {"bar": "missed, with an error in a change of 11%, against a bar of 3.5% and 22% for predicting no change", "least_change_taken_as_resolved": "13%"}, "mean bond length": {"bar": "missed, with an error in a change of 2.7% among films, against a bar of 2% and 22% for predicting no change", "least_change_taken_as_resolved": "4%"}, "mean coordination number": {"bar": "missed, with an error in a change of 13% (15% among films), against a bar of 10% and 69% for predicting no change", "least_change_taken_as_resolved": "17%"}}, "failed": {"Tauc gap, between like materials": "an error in a change of 29%, against a bar of 9% and 24% for predicting no change"}}, "atoms_in_the_cell": {"Ge": 36, "Sb": 32, "Te": 32}, "density_g_per_cm3": 5.624, "youngs_modulus_gpa": 33.501, "mean_coordination": 3.14, "mean_bond_length_angstrom": 2.72, "formation_energy_ev_per_atom": 0.098, "refractive_index": 5.017, "tauc_gap_ev": 0.379, "bulk_modulus_gpa": 23.851, "shear_modulus_gpa": 13.232, "hse06_gap_between_levels_at_gamma_ev": 0.563, "failures": ["It gave no response to a field. Its gap in r²SCAN is under 0.25 eV, which is too narrow for a finite field."], "structure_from_the_learned_potential": {"cubic_cell_side_angstrom": 14.462, "positions_angstrom": {"Ge": [[5.677, 3.155, 14.143], [6.197, 1.184, 5.238], [0.045, 0.263, 12.716], [1.938, 11.26, 12.746], [4.344, 5.003, 9.248], [5.87, 5.081, 2.75], [8.327, 6.587, 8.91], [13.013, 11.966, 0.511], [1.507, 4.941, 2.686], [3.982, 4.923, 13.766], [6.294, 2.475, 11.843], [3.246, 8.228, 8.912], [7.077, 0.025, 9.147], [9.104, 1.209, 9.757], [12.516, 11.659, 12.591], [12.42, 8.65, 1.589], [1.853, 1.777, 12.055], [4.222, 10.385, 9.594], [4.076, 14.365, 5.97], [4.945, 3.223, 4.181], [9.995, 6.283, 3.004], [7.338, 4.612, 0.788], [12.566, 7.033, 6.002], [2.234, 10.837, 6.44], [5.031, 6.751, 12.367], [12.356, 3.145, 8.457], [7.836, 0.258, 1.481], [14.412, 9.959, 1.128], [3.309, 11.241, 2.232], [1.345, 8.871, 7.572], [0.152, 12.535, 11.688], [7.349, 12.466, 10.464], [3.964, 8.748, 13.564], [4.188, 10.663, 12.003], [6.657, 12.223, 0.576], [5.138, 1.304, 9.954]], "Sb": [[0.381, 11.665, 4.685], [9.832, 4.061, 1.576], [11.934, 0.823, 12.337], [10.326, 1.125, 5.553], [1.148, 8.849, 13.459], [13.693, 9.837, 8.812], [0.127, 12.572, 9.054], [10.591, 12.302, 1.765], [10.784, 7.996, 14.091], [3.707, 2.611, 8.087], [2.949, 12.466, 8.391], [12.738, 9.962, 5.992], [0.683, 1.982, 5.786], [3.447, 14.222, 11.201], [5.651, 12.796, 12.464], [14.278, 14.31, 0.882], [8.829, 5.671, 5.317], [12.257, 0.136, 3.689], [10.142, 4.529, 11.946], [8.564, 10.283, 5.414], [12.452, 9.079, 11.904], [8.715, 8.377, 1.874], [6.754, 10.536, 8.686], [4.857, 12.403, 4.171], [1.462, 4.053, 13.445], [11.72, 5.311, 14.208], [10.747, 6.718, 10.231], [10.892, 9.963, 3.347], [1.54, 9.476, 3.186], [9.93, 12.422, 11.502], [10.374, 9.936, 10.042], [13.518, 2.806, 3.542]], "Te": [[5.284, 1.142, 1.278], [1.131, 2.021, 9.566], [12.939, 5.851, 8.725], [7.784, 8.712, 10.668], [0.791, 7.116, 5.792], [2.624, 12.871, 0.3], [13.2, 14.293, 6.355], [6.711, 7.195, 4.058], [9.586, 7.974, 6.85], [2.738, 4.353, 4.998], [9.627, 3.417, 8.535], [6.3, 3.44, 6.646], [8.887, 11.036, 14.151], [12.621, 3.349, 11.286], [4.537, 9.953, 5.487], [2.549, 6.432, 10.709], [8.637, 1.393, 12.372], [1.88, 2.616, 1.369], [5.301, 9.836, 1.186], [7.404, 6.827, 13.942], [6.608, 4.809, 10.702], [10.586, 11.812, 6.599], [12.634, 6.47, 3.034], [11.854, 1.452, 0.683], [3.764, 6.228, 1.614], [8.249, 2.008, 3.638], [11.17, 14.131, 9.394], [7.415, 13.59, 6.777], [4.996, 6.893, 7.519], [2.185, 0.294, 4.111], [11.592, 3.699, 5.482], [7.661, 12.544, 3.337]]}}, "structure_relaxed_by_dft": {"cubic_cell_side_angstrom": 14.625, "positions_angstrom": {"Ge": [[5.772, 3.249, 14.316], [6.271, 1.164, 5.409], [0.058, 0.239, 12.935], [1.939, 11.405, 12.883], [4.529, 5.037, 9.328], [5.974, 5.178, 2.809], [8.405, 6.737, 8.924], [13.154, 12.028, 0.551], [1.596, 5.057, 2.802], [4.049, 4.995, 13.933], [6.379, 2.605, 11.974], [3.228, 8.223, 9.051], [7.147, 0.032, 9.329], [9.187, 1.221, 9.932], [12.611, 11.742, 12.805], [12.63, 8.72, 1.687], [1.907, 1.751, 12.279], [4.214, 10.403, 9.735], [3.997, 14.607, 6.082], [4.992, 3.268, 4.216], [10.17, 6.24, 3.0], [7.4, 4.799, 0.751], [12.762, 7.174, 5.985], [2.247, 10.9, 6.539], [5.072, 6.836, 12.5], [12.556, 3.107, 8.44], [7.901, 0.207, 1.612], [14.621, 10.043, 1.16], [3.332, 11.385, 2.225], [1.339, 8.91, 7.677], [0.102, 12.644, 11.872], [7.459, 12.527, 10.509], [3.983, 8.819, 13.757], [4.184, 10.739, 12.145], [6.686, 12.4, 0.468], [5.226, 1.352, 10.119]], "Sb": [[0.41, 11.67, 4.728], [9.885, 4.067, 1.449], [12.159, 0.953, 12.471], [10.476, 1.039, 5.668], [1.185, 8.984, 13.645], [13.82, 9.967, 8.859], [0.167, 12.685, 9.216], [10.707, 12.362, 1.765], [11.005, 8.03, 14.307], [3.838, 2.624, 8.219], [2.993, 12.535, 8.522], [12.849, 10.146, 6.043], [0.659, 2.178, 5.814], [3.516, 14.39, 11.331], [5.698, 12.86, 12.496], [14.408, 14.391, 0.938], [8.927, 5.847, 5.349], [12.465, 0.093, 3.819], [10.404, 4.55, 11.856], [8.668, 10.526, 5.442], [12.469, 9.176, 11.983], [8.958, 8.414, 1.903], [6.701, 10.64, 8.727], [4.777, 12.64, 4.228], [1.543, 4.077, 13.658], [11.81, 5.285, 14.283], [10.938, 6.816, 10.173], [10.967, 10.015, 3.396], [1.601, 9.529, 3.193], [10.024, 12.595, 11.858], [10.332, 10.259, 10.23], [13.552, 2.802, 3.521]], "Te": [[5.346, 1.144, 1.178], [1.261, 2.054, 9.736], [13.11, 5.826, 8.701], [7.834, 8.854, 10.702], [0.819, 7.226, 5.772], [2.624, 13.022, 0.289], [13.412, 14.577, 6.519], [6.853, 7.404, 4.055], [9.721, 8.153, 6.847], [2.832, 4.486, 5.136], [9.816, 3.352, 8.596], [6.38, 3.516, 6.641], [8.996, 11.106, 14.38], [12.971, 3.428, 11.294], [4.558, 10.12, 5.458], [2.474, 6.223, 10.576], [8.65, 1.454, 12.55], [1.861, 2.693, 1.475], [5.355, 9.99, 1.173], [7.4, 7.017, 14.017], [6.817, 4.936, 10.836], [10.678, 12.066, 6.64], [12.828, 6.461, 3.068], [11.875, 1.245, 0.723], [3.822, 6.292, 1.653], [8.291, 1.953, 3.759], [11.176, 14.227, 9.627], [7.41, 13.793, 6.936], [5.095, 7.019, 7.644], [2.141, 0.425, 4.202], [11.617, 3.684, 5.507], [7.551, 12.607, 3.409]]}}, "run_times": ["melt and quench on a learned NEP in LAMMPS, and an anneal on PET-MAD-S 1.6, 6 runs (100 atoms): 1,109 to 1,260 s each on 4 vCPUs (AMD EPYC).", "r²SCAN+rVV10 relaxation in VASP, 6 runs (100 atoms): 557 to 1,324 s each on 16 vCPUs (AMD EPYC).", "a step, with no result, 4 runs: 69 to 4,936 s each on 16 vCPUs (AMD EPYC, Intel Xeon).", "r²SCAN+rVV10 elastic constants in VASP, 6 runs (100 atoms): 602 to 1,391 s each on 16 vCPUs (AMD EPYC, Intel Xeon).", "HSE06 levels in VASP, 4 runs (100 atoms): 189 to 214 s each on 16 vCPUs (AMD EPYC).", "r²SCAN optical spectrum in VASP, 4 runs (100 atoms): 304 to 633 s each on 16 vCPUs (AMD EPYC, Intel Xeon)."]}